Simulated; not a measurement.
{"formula": "Nb2NiSi2", "space_group": "C2/m", "property": "optical response and colour of a metal", "method": {"name": "r²SCAN", "program": "dft", "known_error": "In our tests on 21 metals, its reflectance near 633 nm missed the measured one by 4 percentage points in the median, but by 19 to 28 in copper, TiN and AuAl₂, and in an earlier test by 38 in VN."}, "notes": ["The spectrum is that of independent particles, without local fields or spin–orbit coupling. The free electrons' damping isn't calculated, but taken as 0.1 eV. The transitions between bands are smeared by 0.1 eV, and their lifetimes, which would smooth peaks and dips, are left out.", "A reflectance is a flat surface's at normal incidence, and the colour is that of its mirror reflection in daylight. They and ε are means over polarisations. The film is free-standing and has that mean ε, and the sunlight is AM1.5G. The sphere is far smaller than the wavelength, and a value for a range is a mean over photon energy.", "The lowest plasmon is taken as the first energy at which ε₁ rises through zero with an ε₂ under 2, or under 5 if that zero is sharp. The strongest peak of energy loss can lie far higher. Over 8 eV ε₁ often grazes zero, so the plasmon can be many eV wide, and another zero could have counted. Its energy hasn't been tested against measurement."], "caution": "The crystal's structure or ground state is in some doubt; see the notes after the results.", "structure": {"cell": {"a": 9.553, "b": 3.685, "c": 9.131, "beta": 118.12}, "sites": [["Nb", "4i", 0.0145, 0, 0.1779], ["Nb", "4i", 0.1933, 0, 0.6035], ["Ni", "4i", 0.2894, 0, 0.1506], ["Si", "4i", 0.3543, 0, 0.9372], ["Si", "4i", 0.4772, 0, 0.6156]], "relaxed_in": "r²SCAN", "starting_structure": "a calculated one from the Open Quantum Materials Database"}, "values": {"unscreened_plasma_energy_of_free_electrons_eV": 2.17, "least_unscreened_plasma_energy_over_polarisations_eV": 2.08, "polarisation_of_plasmon_and_onset": "none, as they are those of the mean ε", "lowest_plasmon_eV": 20.31, "interband_onset_eV": null, "reflectance_percent": {"450 nm": 48, "550 nm": 52, "633 nm": 52, "650 nm": 52}, "permittivity_at_633_nm": {"ε1": 6.5, "ε2": 22}, "interband_ε2": {"0.5 eV": 68, "0.75 eV": 46, "1 eV": 39, "1.25 eV": 29, "1.5 eV": 27, "2 eV": 22, "3 eV": 16, "5 eV": 11}, "colour_CIELAB": {"L*": 77, "a*": 0, "b*": 4, "C*": 4}, "sunlight_absorbed_by_an_opaque_piece_percent": 45, "daylight_through_a_10_nm_film_percent": 21, "width_of_hyperbolic_range_eV": 0.0, "absorption_of_a_small_sphere_in_water_um2_per_um3": {"400 to 700 nm": 12, "700 to 1350 nm": 4.6}, "mean_interband_ε2_from_800_to_2500_nm": 39}, "ground_state": {"method": "r²SCAN", "program": "dft", "energy_above_hull_meV_per_atom": 25, "magnetic_order": "none"}, "notes_on_the_results": {"notes": ["The free electrons' plasma energy is 2.17 eV (2.3 at 10° from c, 2.1 along b and 2.1 nearly perpendicular to the bc plane). The mean ε₁ first rises through zero at 0.19 eV, but with an ε₂ of 146 that is too damped to count as a plasmon. The lowest zero that is sharp, or has little loss, is the plasmon at 20.31 eV.", "The mean ε₂ of the transitions between bands is already over 1 at 0.3 eV, the lowest energy that is looked at, so no onset is given. A clear window, in which it stays under 1 just above the plasmon, is looked for only where the plasmon lies under 5 eV.", "At 633 nm, depending on the polarisation, the reflectance runs from 50 to 57%, a contrast of 6 points by the unrounded values.", "The absorption of a small sphere of it in water has no strong, clear peak between 0.5 and 5 eV, but rises to 42 μm² per μm³ by 5 eV. The sphere's plasmon needs ε₁ near −3.5 and a small ε₂.", "From 5.92 eV to 7.60 eV, ε₁ is negative for one polarisation and positive for another, and that is the widest of several such stretches. But to count as hyperbolic it has to be larger in size than ε₂ in both, and no such range is 0.05 eV wide. Within that stretch it comes nearest at 6.79 eV, where ε is −2.1 + 9.8i along b and 2.0 + 9.4i along a.", "The remaining notes are on the crystal's structure and ground state.", "The crystal lies 25 meV per atom above another structure of this formula, one from Alexandria in space group Immm."]}, "run_times": {"this_property": ["r²SCAN single point with independent-particle optics (10 atoms, 480 k-points, 240-point k-mesh for the optics, 128 bands, k·p interpolation between the k-points): 43 s on 16 vCPUs (AMD EPYC)."]}}